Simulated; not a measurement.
{"material": "amorphous Al₄₅W₃₂Hf₂₃ oxide", "family": "optical oxide films and glasses", "design": {"base": "Al", "second": "Hf", "second_percent": 23, "third": "W", "third_percent": 32, "fourth": null, "fourth_percent": 0}, "nominal_atomic_percent": {"Al": 14.54, "Hf": 7.43, "O": 67.69, "W": 10.34}, "method": "One cell of this glass, which learned potentials quenched from the melt and DFT then relaxed. One cell's values scatter about the glass's. Springs kept the hot anions from pairing. So fast a quench leaves more disorder than a real glass has, and the composition may really crystallise or unmix. VASP then calculated the cells in r²SCAN+rVV10 at one k-point, without spin. A cell counts as relaxed if no force is over 0.15 eV/Å. A learned potential proposes how the ions follow a strain or a field, and directions in which it slides are pinned. That can leave one cell's modulus a fifth too high. The moduli are Voigt's averages, an upper bound. Neighbours are counted within 1.32 times the cation's usual distance to its three nearest anions, and their means are over the cations. The mean bond length averages each kind of bond's median. The formation energy is from the elements' crystals and molecules, whose runs had their own cutoff and k-meshes, with no correction. The electrons' responses are plain r²SCAN's. The spectrum is of independent electrons on a finer mesh, with the empty bands raised by HSE06's shift. Tauc's line is fitted where α is 30,000 to 200,000 per cm, and no gap is given where it ends well below the cells' lowest transitions. The index is at 633 nm, from ε∞ in a finite field, with that spectrum's dispersion.", "check_against_measurements": {"summary": "Against measurements on dense films and bulk glasses of oxides and oxynitrides, this method's mean error, and its root-mean-square error in a change, were: density 1% low and 5% (45 cases); Young's modulus 18% low and 21% (29 cases); index 1% high and 3% (34 cases); dielectric constant κ 3% low and 37% (76 cases); Tauc gap 13% low and 23% (31 cases, and 1 with no value). Over amorphous materials of all sorts, they were 1% high and 2% for 50 bond lengths, and 1% high and 13% for 53 coordination numbers. No formation energy or thermal conductivity was compared.", "properties": {"density": {"bar": "met", "least_change_taken_as_resolved": "12%"}, "Young's modulus": {"bar": "missed, with an error in a change of 21% (23% among films), against a bar of 11% and 64% for predicting no change", "least_change_taken_as_resolved": "26%"}, "refractive index": {"bar": "missed, with an error in a change of 4.1% among films, against a bar of 3.5% and 19% for predicting no change", "least_change_taken_as_resolved": "7%"}, "dielectric constant κ": {"bar": "missed, with an error in a change of 37% (45% among films), against a bar of 15% and 90% for predicting no change", "least_change_taken_as_resolved": "57%"}, "Tauc gap": {"bar": "missed, with an error in a change of 23%, against a bar of 9% and 39% for predicting no change", "least_change_taken_as_resolved": "26%"}, "mean bond length": {"bar": "missed, with an error in a change of 2.7% among films, against a bar of 2% and 22% for predicting no change", "least_change_taken_as_resolved": "4%"}, "mean coordination number": {"bar": "missed, with an error in a change of 13% (15% among films), against a bar of 10% and 69% for predicting no change", "least_change_taken_as_resolved": "17%"}}}, "atoms_in_the_cell": {"Al": 14, "Hf": 7, "O": 65, "W": 10}, "density_g_per_cm3": 5.691, "youngs_modulus_gpa": 93.601, "mean_coordination": 4.935, "mean_bond_length_angstrom": 1.89, "formation_energy_ev_per_atom": -2.904, "bulk_modulus_gpa": 72.515, "shear_modulus_gpa": 36.425, "failures": [], "structure_from_the_learned_potential": {"cubic_cell_side_angstrom": 10.975, "positions_angstrom": {"Al": [[10.129, 3.828, 9.129], [7.148, 3.504, 2.975], [8.115, 5.712, 9.903], [6.069, 0.248, 9.795], [10.392, 5.151, 0.916], [4.088, 3.307, 1.684], [6.236, 8.126, 3.126], [5.4, 10.199, 5.192], [8.52, 10.794, 1.867], [8.917, 7.779, 1.525], [6.291, 3.298, 10.829], [3.211, 3.667, 7.047], [7.616, 0.238, 7.204], [5.962, 5.634, 2.053]], "Hf": [[5.347, 5.918, 8.731], [4.351, 8.512, 0.27], [2.627, 3.389, 9.948], [7.895, 8.859, 9.914], [8.872, 6.272, 4.007], [2.459, 0.14, 1.206], [2.783, 0.324, 8.779]], "O": [[8.763, 2.843, 3.018], [4.548, 2.731, 6.304], [3.151, 7.43, 1.578], [5.977, 9.492, 10.425], [4.392, 10.356, 1.645], [7.15, 7.039, 8.93], [2.907, 9.827, 10.602], [4.836, 7.19, 7.182], [2.039, 9.271, 7.938], [0.777, 9.775, 5.179], [5.198, 7.17, 4.258], [4.422, 6.977, 10.063], [4.324, 5.024, 2.277], [2.466, 3.985, 1.108], [7.135, 1.96, 7.371], [9.476, 1.145, 1.184], [9.376, 0.321, 7.167], [5.848, 7.345, 1.589], [9.179, 5.367, 8.384], [2.345, 7.546, 5.643], [9.501, 6.089, 2.1], [2.381, 1.405, 10.575], [0.821, 4.01, 9.554], [7.042, 0.595, 2.393], [0.654, 0.514, 8.658], [6.768, 10.28, 6.132], [0.928, 6.038, 0.766], [3.607, 1.59, 2.082], [10.855, 6.89, 6.844], [1.676, 9.696, 2.65], [6.838, 4.263, 1.28], [7.978, 7.88, 3.135], [2.724, 2.344, 8.208], [1.703, 3.748, 6.045], [7.546, 10.74, 8.891], [7.113, 5.303, 3.457], [8.617, 7.142, 10.881], [9.518, 2.136, 9.47], [9.69, 10.545, 3.26], [6.961, 3.07, 4.778], [2.694, 0.296, 6.529], [3.721, 4.628, 8.488], [0.937, 1.175, 2.176], [10.839, 2.164, 4.435], [6.375, 4.786, 7.033], [1.784, 5.716, 3.401], [10.516, 8.576, 1.71], [4.834, 0.769, 4.463], [10.153, 4.859, 4.902], [3.77, 5.16, 5.797], [4.702, 0.349, 8.76], [5.812, 9.724, 3.554], [10.21, 3.233, 7.227], [10.491, 7.732, 4.14], [10.894, 3.614, 1.668], [6.554, 1.597, 10.741], [6.683, 4.636, 9.713], [9.351, 4.587, 10.617], [9.132, 8.532, 8.187], [8.136, 9.358, 0.989], [4.539, 3.376, 10.934], [4.041, 9.223, 5.658], [8.234, 6.86, 5.889], [9.694, 10.13, 10.084], [5.588, 2.609, 2.618]], "W": [[4.023, 6.896, 5.631], [9.245, 6.949, 7.376], [0.036, 9.249, 3.312], [5.27, 0.664, 2.73], [2.406, 5.792, 1.814], [9.911, 0.477, 8.902], [6.262, 3.163, 6.379], [10.371, 2.117, 2.423], [2.251, 9.583, 6.219], [0.001, 3.482, 5.66]]}}, "structure_relaxed_by_dft": {"cubic_cell_side_angstrom": 10.955, "positions_angstrom": {"Al": [[10.107, 3.813, 9.118], [7.139, 3.515, 2.973], [8.111, 5.686, 9.893], [6.064, 0.239, 9.775], [10.379, 5.122, 0.936], [4.074, 3.302, 1.682], [6.229, 8.134, 3.132], [5.366, 10.197, 5.202], [8.513, 10.783, 1.833], [8.903, 7.764, 1.528], [6.29, 3.287, 10.814], [3.197, 3.674, 7.024], [7.61, 0.232, 7.186], [5.956, 5.643, 2.056]], "Hf": [[5.352, 5.897, 8.703], [4.352, 8.489, 0.268], [2.632, 3.383, 9.924], [7.894, 8.836, 9.888], [8.871, 6.286, 4.015], [2.463, 0.131, 1.186], [2.783, 0.317, 8.754]], "O": [[8.732, 2.811, 2.994], [4.528, 2.74, 6.277], [3.149, 7.425, 1.589], [5.971, 9.461, 10.375], [4.408, 10.344, 1.613], [7.175, 7.01, 8.887], [2.901, 9.791, 10.572], [4.83, 7.204, 7.189], [2.027, 9.252, 7.944], [0.736, 9.78, 5.182], [5.191, 7.171, 4.253], [4.444, 6.929, 10.07], [4.317, 5.025, 2.262], [2.457, 3.971, 1.109], [7.104, 1.941, 7.363], [9.453, 1.154, 1.143], [9.366, 0.319, 7.139], [5.839, 7.355, 1.594], [9.166, 5.342, 8.381], [2.313, 7.559, 5.637], [9.496, 6.085, 2.107], [2.413, 1.401, 10.542], [0.821, 4.003, 9.53], [7.034, 0.581, 2.377], [0.657, 0.515, 8.652], [6.744, 10.241, 6.135], [0.927, 6.023, 0.777], [3.6, 1.583, 2.09], [10.816, 6.855, 6.831], [1.696, 9.68, 2.67], [6.818, 4.268, 1.279], [7.965, 7.885, 3.13], [2.715, 2.339, 8.177], [1.694, 3.755, 6.02], [7.554, 10.731, 8.88], [7.105, 5.31, 3.453], [8.603, 7.12, 10.864], [9.485, 2.129, 9.457], [9.685, 10.575, 3.227], [6.965, 3.071, 4.764], [2.707, 0.285, 6.509], [3.726, 4.618, 8.471], [0.94, 1.161, 2.112], [10.819, 2.121, 4.431], [6.371, 4.785, 7.025], [1.789, 5.694, 3.425], [10.499, 8.572, 1.708], [4.826, 0.785, 4.469], [10.116, 4.831, 4.883], [3.749, 5.181, 5.805], [4.706, 0.344, 8.732], [5.772, 9.728, 3.555], [10.18, 3.218, 7.216], [10.457, 7.734, 4.142], [10.881, 3.607, 1.715], [6.538, 1.584, 10.73], [6.678, 4.614, 9.691], [9.336, 4.562, 10.618], [9.113, 8.543, 8.155], [8.116, 9.335, 0.981], [4.539, 3.368, 10.913], [4.029, 9.192, 5.654], [8.188, 6.849, 5.882], [9.684, 10.104, 10.083], [5.58, 2.611, 2.618]], "W": [[4.014, 6.921, 5.628], [9.201, 6.933, 7.374], [0.042, 9.251, 3.308], [5.267, 0.671, 2.726], [2.407, 5.781, 1.827], [9.886, 0.469, 8.885], [6.248, 3.158, 6.362], [10.344, 2.081, 2.424], [2.217, 9.551, 6.214], [10.948, 3.457, 5.645]]}}, "run_times": ["melt and quench on the learned potential PET-MAD-S 1.6 (with VASP's single points, to correct its pressure), 6 runs (96 to 99 atoms): 4,297 to 5,980 s each on 4 vCPUs (Intel Xeon).", "r²SCAN+rVV10 relaxation in VASP, 6 runs (96 to 99 atoms): 371 to 2,269 s each on 16 vCPUs (AMD EPYC, Intel Xeon).", "r²SCAN response to a field in VASP, 4 runs (96 to 99 atoms): 1,316 to 1,546 s each on 16 vCPUs (AMD EPYC, Intel Xeon).", "r²SCAN+rVV10 force constants in VASP, 4 runs (96 to 99 atoms): 432 to 569 s each on 16 vCPUs (AMD EPYC, Intel Xeon).", "r²SCAN+rVV10 elastic constants in VASP, 6 runs (96 to 99 atoms): 674 to 1,273 s each on 16 vCPUs (AMD EPYC, Intel Xeon).", "HSE06 levels in VASP, 4 runs (96 to 99 atoms): 84 to 241 s each on 16 vCPUs (AMD EPYC, Intel Xeon).", "r²SCAN optical spectrum in VASP, 4 runs (96 to 99 atoms): 439 to 709 s each on 16 vCPUs (AMD EPYC, Intel Xeon)."]}